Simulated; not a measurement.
{"fragment": "H2", "formula": "H2", "covered_by": "H*, 14 in the cell, or 13.8 a nm²", "face": "Ru(0001)", "about": "Part of a network of reactions for the thermal atomic layer deposition of Ru on itself. The slab was cut from the crystal at rev-vdW-DF2's lattice (a = 2.711, c = 4.276 Å), and is 6.4 Å thick, with its lowest 50% of atoms held. In rev-vdW-DF2's tests of this slab with Cl, CO and an adatom, a finer k-mesh than the energies' moved an energy of adsorption by up to 0.01 eV (0.5%), a wider cell (where the site was the same) by 0.01 eV (0.6%), and more held layers by 0.07 eV (3.3%), where the percentages are of those energies' mean size.", "method": "Plane-wave PAW DFT in our DFT code. rev-vdW-DF2 made the structures and vibrations, from starts that learned potentials proposed, and r²SCAN+rVV10, optB88-vdW and RPBE are single points on those structures. optB88-vdW is close kin to rev-vdW-DF2, so their agreement shows little. RPBE has no dispersion, so it binds large fragments too weakly, to the slab and to each other. A star marks what is adsorbed. Energies are electronic, with no zero-point energy unless they say so. PET-MAD ran with D3 dispersion. The slab is Ru64, with its lowest 32 atoms held, in a cell of 1.02 nm² by 22.5 Å, with a dipole correction. Its k-mesh is 2×2 shifted for structures and 3×3 shifted for energies, which are extrapolated from a Gaussian smearing of 0.2 eV. Each energy had a search for lower electronic states. rev-vdW-DF2's also tested for a magnet, and the other methods have spin only where it found one. In a bond or a structure the slab's atoms are marked (s) and the layer's (l), and z is from the slab's highest atom under the layer alone. Atoms count as bonded within 1.22 times the sum of their covalent radii plus 0.1 Å, and hollows of different stacking aren't told apart. Wavenumbers are with the slab held still, so by the reduced mass the stretch of a bond to one of its atoms is too low, by up to about half where that atom is much the lighter. The layer is held still too, so the stretch of a heavy atom's bond to one of its light atoms can be several times too low. The layer's copies are spectators, and whatever the equation names is added to them. Every structure has that same count, which stay whole on the slab but are arranged anew, and its energy is taken against the layer alone, as its own search arranged it, which needn't be the lowest way. What is added can squeeze the spectators into the rest of a small cell, which can cost more than on a wide face at this coverage. Only a metal atom that is added, bare or in a complex, may bond to spectators, and not if one of its ligands is their like. Any other bond to one counts as another species, and so as another step. Whether such a layer would form, or last at a process's temperature, isn't tested here.", "the_layer_alone_in_rev-vdW-DF2": {"copies_by_their_bonds": {"H to 3 Ru": 14}}, "known_errors": ["Against 9 binding energies of H, O and small molecules on Ru, Rh and Ir, derived from measurements, the mean absolute error was 0.33 eV (29% of the mean size) in rev-vdW-DF2, 0.49 (43%) in r²SCAN+rVV10, 0.33 (29%) in optB88-vdW and 0.29 (25%) in RPBE. In rev-vdW-DF2, all of them were too strong. RPBE's error is mostly that of NH₃ and two alkanes, which it binds too weakly or not at all. In rev-vdW-DF2, 7 differences between them of over 0.2 eV (0.61 on average) were 25% off, and 100% had the right sign. So rev-vdW-DF2 missed our pass mark (0.2 eV and 25%, with differences under 50% off and 85% right in sign). Trends between faces are barely tested. No measured case had a halogen, a precursor or a large ligand, or was on Mo or a compound.", "That check is of clean faces. Among spectators only two values were checked, water's binding among O on Ru and CO's barrier to burning among O on Rh (with 0.44 of a layer, against the measured 0.5), and the mean absolute error was 0.18 eV (20% of the mean size) in rev-vdW-DF2, 0.33 (37%) in r²SCAN+rVV10, 0.18 (21%) in optB88-vdW and 0.27 (30%) in RPBE. These are too few for a pass.", "A lower arrangement may exist. A fragment that is no step's reactant has seldom had such a start.", "Of 161 random states and tops on covered faces, a search twice as long from another seed found one lower by over 0.1 eV for 29 (18%), by 1.12 eV at most, and only a higher one for 25. It found one for 1 of the 2 that had none.", "In 14 random cases with no spin in the narrower cells, VASP's r²SCAN+rVV10 gave the saddles' heights over their two ends within 0.008 eV of this program's on average (1.0% of their mean size), and 0.04 eV at worst."], "search": "The learned potential PET-MAD relaxed 56 starts, and then 32 changes to the lowest. The starts brought the free molecule down onto the layer or into a hole in it, or took its poses from the clean face, so a lower form may lie behind a barrier. Some were set aside, as it left the surface (44 starts). Another learned potential relaxed the lowest again. DFT relaxed 2 of the proposed structures.", "reaction": "H2(g) → H2*", "its_energy_eV": {"covered": {"rev-vdW-DF2": -0.23, "r²SCAN+rVV10": -0.39, "optB88-vdW": -0.14, "RPBE": 0.04, "range": "0.43 eV, 215% of their mean size (0.25 eV without RPBE)", "signs": "differ, but only by RPBE's"}, "clean": {"rev-vdW-DF2": -0.52, "r²SCAN+rVV10": -0.69, "optB88-vdW": -0.44, "RPBE": -0.28}}, "rise_from_the_clean_face_eV": {"rev-vdW-DF2": 0.29, "r²SCAN+rVV10": 0.3, "optB88-vdW": 0.3, "RPBE": 0.32, "range": "0.03 eV, 10% of their mean size (0.01 eV without RPBE)", "signs": "agree"}, "entrance": "PET-MAD pressed the molecule through the layer onto the slab and lifted it off in several ways, and DFT relaxed only the highest point of the lowest one or two, with the height of its centre held and springs that keep its bonds from stretching far, which can raise it. A point whose layer then moved by over 0.8 Å is passed over, so the easiest way in may be lower. It lay 2.5 Å from the slab, and at 0.04 eV against the free molecule in rev-vdW-DF2. So no clear barrier over the gas was seen, but the potential may hide one further in.", "in_rev-vdW-DF2": {"bonded": "H to 1 Ru (×2)", "bonded_on_the_clean_face": "H to 1 Ru (×2)", "bonds_to_the_slab_Å": {"H1–Ru(s)": [1.72], "H2–Ru(s)": [1.72]}, "own_bonds_Å": {"H1–H2": 0.95}, "bader_charge_e": -0.04, "bader_charges_e": {"H1": -0.02, "H2": -0.02}, "work_function_eV": {"the_layer_alone": 5.24, "with_it": 5.05}, "wavenumbers_cm-1": "185 398 433 749 1745 2120", "to_the_nearest_spectators_Å": ["H2–H(l) 2.19", "H1–H(l) 2.75", "H1–H(l) 3.05"], "structure_Å": "H1 0.00 0.00 1.63; H2 -0.95 0.04 1.67; Ru(s) -0.51 0.44 0.05; H(l) -0.51 2.07 0.99; H(l) -0.51 -2.63 1.03; H(l) 2.18 2.05 1.04"}, "doubts": ["Some of these results are doubtful; see the notes after them."], "notes_on_the_results": {"doubts": ["On PET-MAD 9 of 40 starts of H2* on the clean face broke up, so it may split as it lands. Its state is only the lowest that stayed whole."]}, "run_times": ["a search for a fragment's layers with the learned potential PET-MAD (88 atoms): 776 s on 16 vCPUs (AMD EPYC).", "anneals by molecular dynamics, and relaxations with a learned potential, and not DFT (78 atoms): 102 s on one shared H100.", "relaxations with a learned potential, and not DFT, 2 runs (78 to 80 atoms): 1 s each on one shared H100.", "rev-vdW-DF2 relaxation of a slab in our DFT code, 6 runs (78 to 80 atoms): 25 to 70 s each on 16 vCPUs (AMD EPYC).", "rev-vdW-DF2 single point on a slab in our DFT code, with a search for lower electronic states, 4 runs (78 to 80 atoms): 15 to 210 s each on 16 vCPUs (AMD EPYC).", "a search for a fragment's poses with the learned potential PET-MAD (66 atoms): 158 s on 16 vCPUs (AMD EPYC).", "a search for a fragment's poses among spectators with the learned potential PET-MAD, 2 runs (80 atoms): 199 to 339 s each on 16 vCPUs (AMD EPYC, Intel Xeon).", "r²SCAN+rVV10 single point on a slab in our DFT code, with a search for lower electronic states, 3 runs (78 to 80 atoms): 92 to 104 s each on 16 vCPUs (AMD EPYC).", "optB88-vdW single point on a slab in our DFT code, with a search for lower electronic states, 3 runs (78 to 80 atoms): 31 to 34 s each on 16 vCPUs (AMD EPYC).", "RPBE single point on a slab in our DFT code, with a search for lower electronic states, 3 runs (78 to 80 atoms): 25 to 27 s each on 16 vCPUs (AMD EPYC).", "rev-vdW-DF2 force constants of an adsorbate by finite differences in our DFT code (80 atoms): 109 s on 16 vCPUs (AMD EPYC).", "rev-vdW-DF2 relaxation with a molecule's height held in our DFT code, with the learned potential PET-MAD choosing the steps, 2 runs (80 atoms): 33 to 47 s each on 16 vCPUs (AMD EPYC)."]}